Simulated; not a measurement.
{"film": "amorphous Ga–Zn oxide (Ga:Zn = 1:1)", "defect": "an oxygen vacancy", "method": "Plane-wave PAW DFT in VASP 6.6.1, with the potentials In_d, Ga_d_GW, Zn, O and H, at 450 eV, in a periodic amorphous cell of about 72 metal atoms, made self-consistent at the one k-point (¼, ¼, ¼). Each run begins with a rough one in PBEsol, which in a charged cell gives a BRMIX warning, as it starts from neutral atoms. Every run is a single point at a structure that r²SCAN relaxed in our DFT code, in a cell that a learned potential had quenched. A defect's structure is a minimum from a search about one site. It needn't be the lowest there, nor its charge the stable one. The cell has one defect for about 100 O, and a uniform background cancels any charge. Its O are matched to the perfect film's by the least movement, which also names any vacant site, and a distance from the defect is from the nearest of that site and its H. The O K edge is the absorption of X-rays by one O's 1s electron, in the dipole approximation, as the mean of three polarisations. The cell is made self-consistent, without spin, with a whole 1s electron or half of one taken from that O and from the cell, in the meta-GGA r²SCAN or LAK. With that density held, the empty levels are found at four special k-points. A line's energy is its level, plus the cost in total energy of the whole hole in the same functional, plus one constant for each method, which puts crystalline ZnO's highest peak at 537.6 eV, the median of seven published spectra, which span 1.1 eV. Lines are Gaussians, 1 eV wide at half height, and there are no vibrations or excitations of a second electron. Everything is for 528 to 548 eV. The edge is where the cross-section first reaches 0.25 Mb, the mean energy is weighted by it, and a peak is a maximum that stands out by 3% of the highest. An initial-state shift is the depth of r²SCAN's 1s level with no hole, less the mean in the perfect cell. For that, the levels of the half of the atoms that lie furthest from the defect are aligned with the perfect cell's. The O is the hydroxyl's, or at a vacancy the one within 4 Å whose level the vacancy changes most, up or down. It's compared with the O at the same site of the perfect film. A film's spectrum would be the mean over all its O. The initial-state shifts aren't corrected for the charged defect's periodic images or background. In, Ga and Zn count as bonded to O within 2.65, 2.35 and 2.5 Å, and to H within 2.45, 2.2 and 2.25, and H to O within 1.3.", "film's_making": "The film is modelled by 8 cubic, periodic and stoichiometric cells of 162 atoms, with no surface and no hydrogen of their own. A learned potential cooled each from a melt, at 10 K/ps from 1,900 to 700 K, at no pressure. r²SCAN relaxed the cells to zero pressure, though a cube keeps a shear stress of about 1 GPa, and aged them: it put a vacancy (neutral, and +2) or a proton at each O, or a hydride beside each metal atom, relaxed, undid that and relaxed again, and kept any form that was over 0.04 eV lower with no O–O or metal–metal bond. A wider search can still find lower ones. A sputtered or ALD film isn't made so, and its structure may differ.", "known_errors": "At three sites in r²SCAN with a whole hole, a 3×3×3 mesh in place of the four k-points changed the cross-section by 1% on average, and moved the edge and peaks by at most 0.1 eV, though a faint peak can come or go. No larger cell was tried, and no second code has repeated a spectrum.", "lab_check": "Six measured peaks of crystalline β-Ga₂O₃, In₂O₃ and Mg(OH)₂ were compared with our nearest ones. On the scale that we had fixed beforehand, from the highest peaks of ZnO and MgO, r²SCAN's with a whole hole were 1.0 eV off on average, or 30% of the peaks' spacing, which misses our bar of 15%. That matched different peaks of MgO, so after seeing the spectra we set the scale here on ZnO alone. On it the miss is 0.5 eV (15%) with a whole hole in either functional, which is no fresh test. Half a hole does as well on the oxides, but gives no separate first peak in the hydroxide. The heights weren't checked, and we found no measured spectrum of a film like these or of a defect.", "series": "O K edges: oxygen vacancies in amorphous Ga–Zn oxide (Ga:Zn = 1:1)", "cell": {"name": "cell 7, site 150", "atoms_with_no_defect": "Ga36 Zn36 O90", "side_Å": 12.69, "film's_density_g/cm³": 5.17}, "charge": "+2", "metals_about_the_vacant_site_in_the_perfect_film": "Zn4", "atoms_within_4_Å_of_the_defect_or_described_below,_by_their_numbers_in_this_cell,_xyz_in_Å": "the vacant site: 0.00 0.00 0.00; Zn 68: 2.13 0.81 -0.04; O 159: 0.92 2.17 0.60; Zn 55: 0.39 -1.11 -2.21; O 108: -1.62 -1.08 1.76; Zn 49: -1.16 -2.35 0.48; Zn 36: -0.99 2.34 1.03; O 88: 2.52 -1.10 -0.04; O 147: 0.09 -2.59 -0.94; O 160: -0.92 2.50 -1.43; Ga 0: 1.73 -2.77 -0.08; O 138: -0.13 0.30 -3.32; Ga 20: -3.08 -0.08 1.34; O 107: -3.48 -0.23 -0.44; O 94: -2.69 1.72 1.57; O 111: 1.21 -3.01 1.71; O 148: -1.92 -1.83 -2.55; Ga 32: -0.30 2.07 -3.11; Ga 34: 0.46 3.77 -0.94; O 129: 3.51 1.30 -1.21; O 133: -0.29 2.63 2.97; Ga 3: 1.71 2.86 2.19", "O": "atom 147", "is": "the most changed O within 4 Å", "neighbours_(and_how_many_O_each_metal_has)": "Ga at 1.87 Å (4 O), Zn at 1.90 Å (3 O), Zn at 1.97 Å (4 O), Zn at 2.15 Å (4 O)", "from_the_defect_Å": 2.75, "in_the_perfect_film": "Ga at 1.84 Å (4 O), Zn at 1.99 Å (5 O), Zn at 2.05 Å (4 O), Zn at 2.11 Å (4 O)", "moved_from_there_Å": 0.07, "initial-state_shift_in_r²SCAN_eV": 0.74, "of_which_the_change_from_the_perfect_film_eV": 0.82, "absorption_in_the_perfect_film": {"cross-section_in_Mb_at_every_0.5_eV_from_528_eV": {"r²SCAN, whole hole": "0.00 0.00 0.00 0.00 0.00 0.00 0.01 0.04 0.12 0.29 0.51 0.79 0.99 1.04 1.07 1.08 1.04 0.92 0.79 0.74 0.66 0.58 0.58 0.55 0.50 0.54 0.61 0.65 0.66 0.65 0.60 0.48 0.39 0.33 0.29 0.31 0.35 0.35 0.32 0.29 0.28", "r²SCAN, half a hole": "0.00 0.00 0.00 0.00 0.00 0.01 0.03 0.08 0.17 0.28 0.47 0.68 0.78 0.85 0.98 1.17 1.24 1.16 1.02 0.90 0.81 0.76 0.74 0.66 0.62 0.68 0.75 0.80 0.85 0.86 0.76 0.61 0.50 0.42 0.40 0.43 0.43 0.40 0.37 0.34 0.30", "LAK, whole hole": "0.00 0.00 0.00 0.00 0.00 0.00 0.01 0.06 0.17 0.35 0.55 0.79 0.91 0.99 1.06 1.07 1.00 0.87 0.74 0.69 0.62 0.56 0.57 0.53 0.48 0.54 0.59 0.61 0.63 0.62 0.57 0.47 0.38 0.32 0.29 0.31 0.35 0.34 0.31 0.28 0.26"}, "peaks_in_eV_(and_Mb)": {"r²SCAN, whole hole": "535.5 (1.08), 542.1 (0.66), 546.2 (0.35)", "r²SCAN, half a hole": "535.9 (1.24), 542.3 (0.87)", "LAK, whole hole": "535.3 (1.07), 542.1 (0.63), 546.2 (0.35)"}, "edge_eV": {"r²SCAN, whole hole": 532.4, "r²SCAN, half a hole": 532.38, "LAK, whole hole": 532.23}, "mean_energy_eV": {"r²SCAN, whole hole": 538.74, "r²SCAN, half a hole": 539.12, "LAK, whole hole": 538.69}}, "absorption_with_the_defect": {"cross-section_in_Mb_at_every_0.5_eV_from_528_eV": {"r²SCAN, whole hole": "0.00 0.00 0.00 0.00 0.00 0.00 0.00 0.03 0.10 0.27 0.59 0.87 1.08 1.09 0.95 0.89 0.86 0.86 0.83 0.80 0.75 0.66 0.57 0.54 0.51 0.49 0.48 0.50 0.53 0.51 0.47 0.50 0.57 0.55 0.47 0.40 0.37 0.33 0.30 0.31 0.33", "r²SCAN, half a hole": "0.00 0.00 0.00 0.00 0.00 0.00 0.01 0.05 0.16 0.34 0.53 0.75 0.95 1.00 0.96 0.94 0.99 0.98 0.95 1.00 0.97 0.84 0.71 0.67 0.66 0.63 0.62 0.64 0.65 0.61 0.58 0.65 0.69 0.63 0.55 0.49 0.44 0.38 0.37 0.38 0.38", "LAK, whole hole": "0.00 0.00 0.00 0.00 0.00 0.00 0.01 0.06 0.15 0.40 0.69 0.90 1.02 0.93 0.86 0.86 0.85 0.82 0.79 0.76 0.69 0.61 0.55 0.52 0.49 0.46 0.47 0.49 0.51 0.49 0.46 0.50 0.56 0.52 0.44 0.38 0.35 0.32 0.31 0.32 0.33"}, "peaks_in_eV_(and_Mb)": {"r²SCAN, whole hole": "534.2 (1.12), 542.0 (0.53), 544.2 (0.57)", "r²SCAN, half a hole": "534.4 (1.00), 536.1 (1.00), 537.6 (1.01), 541.8 (0.65), 543.9 (0.69)", "LAK, whole hole": "534.0 (1.02), 541.9 (0.51), 544.0 (0.56)"}, "edge_eV": {"r²SCAN, whole hole": 532.46, "r²SCAN, half a hole": 532.27, "LAK, whole hole": 532.24}, "mean_energy_eV": {"r²SCAN, whole hole": 538.86, "r²SCAN, half a hole": 539.17, "LAK, whole hole": 538.79}}, "change_from_the_perfect_film_eV": {"edge": {"r²SCAN, whole hole": 0.06, "r²SCAN, half a hole": -0.11, "LAK, whole hole": 0.01}, "mean energy": {"r²SCAN, whole hole": 0.12, "r²SCAN, half a hole": 0.05, "LAK, whole hole": 0.1}}, "run_times": ["r²SCAN ground state, with core levels and field gradients, in VASP, 2 runs (161 to 162 atoms): 542 to 645 s each on 16 vCPUs (AMD EPYC).", "r²SCAN single point with a core hole, and its absorption at that density, in VASP, 2 runs (161 to 162 atoms): 2,356 to 2,754 s each on 16 vCPUs (AMD EPYC).", "r²SCAN single point with half a core hole, and its absorption at that density, in VASP, 2 runs (161 to 162 atoms): 1,878 to 2,070 s each on 16 vCPUs (AMD EPYC).", "LAK single point with a core hole, and its absorption at that density, in VASP, 2 runs (161 to 162 atoms): 1,737 to 2,252 s each on 16 vCPUs (AMD EPYC).", "LAK ground state, with core levels and field gradients, in VASP, 2 runs (161 to 162 atoms): 380 to 662 s each on 16 vCPUs (AMD EPYC)."]}